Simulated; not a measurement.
{"formula": "BeGeN2", "space_group": "I-42d", "property": "point defect", "of": {"defect": "Ge on N's site"}, "method": {"name": "HSE06 supercell at one k-point, with the atoms held where r²SCAN left them after a search in PBEsol, and corrected for its size", "program": "VASP 6.6.1, with our DFT code for the band gap and the permittivities, and pydefect 0.10.1 for the correction"}, "notes": ["Charges from +3 to −1 were calculated, in a supercell of 96 atoms whose images lie 9.8 Å apart. There, at one mean-value k-point, away from Γ, VASP relaxed 14 defect structures with PBEsol, and then, with r²SCAN, the best at each charge that the defect held. A relaxation stops, often at its first step in the second functional, once it is predicted to gain under 4 meV more in the first or 8 meV in the second, and that gain is counted. One that runs out of steps may have up to 50 meV left. The size correction (after Kumagai and Oba) uses a static permittivity of 8.9 to 9.5 by axis.", "Only the nearest neighbours are listed, so longer bonds may be left out.", "The remaining notes are on the crystal's structure and ground state.", "The gap in r²SCAN is typically 20 to 30% too narrow, by our tests."], "caution": "Some of these results are doubtful; see the notes after them.", "structure": {"cell": {"a": 4.177, "c": 8.429}, "sites": [["Be", "4a", 0, 0, 0], ["Ge", "4b", 0, 0, 0.5], ["N", "8d", 0.2321, 0.25, 0.125]], "relaxed_in": "r²SCAN", "starting_structure": "a calculated one from the Alexandria database"}, "values": {"host_band_gap_eV": 4.46, "stable_charges": [3, 2, 1, 0, -1], "transition_levels": [{"charges": "+3/+2", "above_valence_band_eV": 0.96, "below_conduction_band_eV": 3.5}, {"charges": "+2/+1", "above_valence_band_eV": 1.04, "below_conduction_band_eV": 3.42}, {"charges": "+1/0", "above_valence_band_eV": 1.88, "below_conduction_band_eV": 2.58}, {"charges": "0/-1", "above_valence_band_eV": 2.9, "below_conduction_band_eV": 1.56}]}, "ground_state": {"method": "r²SCAN", "program": "our DFT code", "energy_above_hull_meV_per_atom": 0, "magnetic_order": "none"}, "notes_on_the_results": {"notes": ["VASP then ran HSE06 on five of the defect's structures and on the perfect cell, with the atoms held. Those are the states that were stable in r²SCAN or might become so, and the hybrid hasn't tested any other charge. The valence-band top is the perfect cell's highest level, moved by r²SCAN's step from its k-point to the true top, and the gap of 4.5 eV is HSE06's by our DFT code.", "As the Fermi level rises through the gap, the defect's charge goes from +3 to +2, then +1, then 0, then −1. (+3/+2) lies 0.96 eV above the valence-band top and 3.50 eV below the conduction-band bottom. (+2/+1) lies 1.04 eV above the valence-band top and 3.42 eV below the conduction-band bottom. (+1/0) lies 1.88 eV above the valence-band top and 2.58 eV below the conduction-band bottom. (0/−1) lies 2.90 eV above the valence-band top and 1.56 eV below the conduction-band bottom.", "Counting from the valence-band top, the study from r²SCAN's energies, in the same gap, has (+3/+2) at 0.88 eV; (+2/+1) at 1.18 eV; (+1/0) at 1.95 eV; (0/−1) at 2.99 eV.", "At a charge of −1, it has 2 Be at 2.00 Å and 2 Ge at 2.16 Å, where N had 2 Be at 1.77 Å and 2 Ge at 1.86 Å. At a charge of 0, with one unpaired electron and 46% of the atoms' spin on one Ge, it has 2 Be at 2.08 Å and 2 Ge at 2.19 Å, where N had 2 Be at 1.77 Å and 2 Ge at 1.86 Å. At a charge of +1, it has 2 Be at 2.15 to 2.19 Å and 2 Ge at 2.21 Å, where N had 2 Be at 1.77 Å and 2 Ge at 1.86 Å. At a charge of +2, with one unpaired electron and 40% of the atoms' spin on one Ge, it has 2 Be at 2.23 Å and 2 Ge at 2.25 Å, where N had 2 Be at 1.77 Å and 2 Ge at 1.86 Å. At a charge of +3, it has 2 N at 2.05 to 2.25 Å, 2 Be at 2.24 Å and 1 Ge at 2.24 Å, where N had 2 Be at 1.77 Å and 2 Ge at 1.86 Å (of which 1 Ge is now 2.52 Å away), and lies 0.6 Å off the site.", "The charge +2 is stable by only 0.04 eV, which is within this method's error, so it may not be stable at all. HSE06 often makes so wide a gap too narrow, by a few tenths of an eV or, in the widest, by over 2 eV, so levels may lie further from one edge or both than is given, and one just inside the true gap may be missed.", "Another form of this crystal is 3 meV per atom lower, so this one may be unstable to a distortion that this supercell can't hold."], "on_the_method": {"known_error": "This sort of defect wasn't checked systematically, but donors' levels deeper than 0.1 eV were 0.3 eV from measured ones on average, and anion vacancies' 0.5 eV."}}, "run_times": {"this_property": ["Our DFT code, r²SCAN single point (8 atoms, 128 k-points): 6 s on 4 vCPUs (AMD EPYC).", "Our DFT code, HSE06 single point with band energies (8 atoms, 75 k-points, bands at 1 k-point): 10 s on 16 vCPUs (AMD EPYC).", "Our DFT code, r²SCAN single point with band energies (8 atoms, 245 k-points, bands at 4 k-points): 4 s on 4 vCPUs (AMD EPYC).", "Our DFT code, r²SCAN DFPT Γ-point phonons, permittivity and Born charges with their ground state (8 atoms, 128 k-points, further k-points of its own for the field's response): 21 s on 4 vCPUs (AMD EPYC).", "pydefect, finite-size charge corrections, 20 runs: 2 to 3 s each on 4 vCPUs (AMD EPYC), summing to 42 s.", "Its runs, timed or not, include those on the perfect crystal, and the semilocal search for the defect's structures."]}}